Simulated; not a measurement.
{"formula": "LaYGa2O6", "space_group": "Pmc2_1", "property": "lattice thermal conductivity", "of": {"temperature_K": 600}, "method": {"name": "the phonons' Boltzmann equation with three-phonon, four-phonon and isotope scattering, and wave-like tunnelling between branches, on forces from r²SCAN", "program": "The DFT code, phono3py 4.13 and FourPhonon 1.3, with our own scripts for the force constants", "known_error": "In our test of r²SCAN near 300 K on 7 crystals with such strongly damped phonons, it was typically a factor of 1.4 from the measured value, and mostly too low."}, "notes": ["La and Y are ordered here on sites with like surroundings, over which a real sample may mix them at random. The conductivity is the ordered model's. Scattering by disorder is left out, so the disordered alloy's may be several times lower, above all where it mixes unlike masses.", "The conductivity is a mean over directions, for the perfect lattice as it is at 0 K, whether or not that survives to this temperature.", "The force constants were fitted to the forces in 70 randomly displaced supercells, with Born charges found by perturbation theory with r²SCAN.", "The strongest bonds set the cubic forces' share, which says little of a loosely held atom.", "The carriers' medians are weighted by the heat that each mode carries, and that of the free path needn't be the product of the other two. These medians follow whichever modes still carry the heat, so more scattering can raise them.", "Branches are counted from the lowest at each wavevector.", "The phonons' mesh has 315 wavevectors, and a listed mode's share of the heat is that of all its equivalent wavevectors together. The modes nearest Γ also stand for the longer waves that the mesh misses, so their shares, and those of the lowest frequencies, depend on the mesh.", "Tunnelling between branches is in the conductivity, and is left out of the shares of the heat and of the medians.", "Wavevectors q are in the reciprocal axes of the conventional cell.", "The remaining notes are on the crystal's structure and ground state.", "The gap in r²SCAN is typically 20 to 30% too narrow, by our tests."], "caution": "Some of these results are doubtful; see the notes after them.", "values": {"conductivity_W_per_m_K": 2.8, "conductivity_by_axis_W_per_m_K": {"a": 2.7, "b": 2.9, "c": 2.7}, "isotopically_pure_conductivity_W_per_m_K": 2.8, "conductivity_in_100_nm_grains_W_per_m_K": 2.3, "frequency_below_which_heat_is_carried_in_100_nm_grains_cm-1": {"50%": 72, "90%": 298}, "percent_of_heat_by_the_lowest_three_branches_in_100_nm_grains": 71, "lattice_thermal_diffusivity_mm2_per_s": 0.82, "isochoric_heat_capacity_MJ_per_m3_K": 3.4, "heat_carriers": {"median_free_path_nm": 17, "median_speed_km_per_s": 3.3, "median_lifetime_ps": 4.5, "percent_of_heat_capacity_that_carries_half_the_heat": 0.37}, "frequency_below_which_heat_is_carried_cm-1": {"50%": 64, "90%": 233}, "percent_of_heat_by_frequency_cm-1": {"0 to 50": 34, "50 to 100": 43, "100 to 150": 6, "150 to 200": 5, "200 to 250": 3, "250 to 300": 2, "300 to 350": 1, "350 to 400": 2, "over 400": 5}, "percent_of_heat_by_branch": {"1": 20, "2": 29, "3": 28, "4": 1, "5": 1, "6": 1, "7 to 60": 20}, "modes_that_carry_the_most_heat": [{"branch": 3, "at": "q = (0, 1/9, 0)", "equivalent_wavevectors": 2, "frequency_cm-1": 47, "speed_km_per_s": 6.6, "lifetime_ps": 20, "percent_of_heat": 7.5}, {"branch": 2, "at": "q = (1/5, 0, 0)", "equivalent_wavevectors": 2, "frequency_cm-1": 36, "speed_km_per_s": 4.0, "lifetime_ps": 16, "percent_of_heat": 3.2}, {"branch": 3, "at": "q = (1/5, 1/9, 0)", "equivalent_wavevectors": 4, "frequency_cm-1": 74, "speed_km_per_s": 6.3, "lifetime_ps": 4.2, "percent_of_heat": 3.1}, {"branch": 3, "at": "q = (0, 1/9, 1/7)", "equivalent_wavevectors": 4, "frequency_cm-1": 70, "speed_km_per_s": 5.9, "lifetime_ps": 4.6, "percent_of_heat": 3.0}, {"branch": 2, "at": "q = (0, 0, 1/7)", "equivalent_wavevectors": 2, "frequency_cm-1": 36, "speed_km_per_s": 4.0, "lifetime_ps": 15, "percent_of_heat": 3.0}, {"branch": 3, "at": "q = (0, 0, 1/7)", "equivalent_wavevectors": 2, "frequency_cm-1": 53, "speed_km_per_s": 5.6, "lifetime_ps": 7.8, "percent_of_heat": 3.0}, {"branch": 3, "at": "q = (1/5, 0, 1/7)", "equivalent_wavevectors": 4, "frequency_cm-1": 81, "speed_km_per_s": 5.8, "lifetime_ps": 4.5, "percent_of_heat": 2.9}, {"branch": 2, "at": "q = (1/5, 1/9, 1/7)", "equivalent_wavevectors": 8, "frequency_cm-1": 50, "speed_km_per_s": 3.3, "lifetime_ps": 8.0, "percent_of_heat": 2.9}], "heat_capacity_weighted_anharmonic_linewidth_percent_of_frequency": 6.1, "cubic_forces_at_classical_thermal_displacements_percent_of_harmonic": 20, "four_phonon_percent_of_heat_carrying_phonons_scattering": 8, "tunnelling_percent_of_conductivity": 30}, "structure": {"cell": {"a": 7.711, "b": 5.383, "c": 5.522}, "sites": [["La", "2a", 0, 0.2398, 0], ["Y", "2b", 0.5, 0.2626, 0.1002], ["Ga", "4c", 0.2577, 0.2471, 0.5421], ["O", "2a", 0, 0.32, 0.5513], ["O", "2b", 0.5, 0.1486, 0.5058], ["O", "4c", 0.2153, 0.0468, 0.243], ["O", "4c", 0.3063, 0.4565, 0.8335]], "relaxed_in": "r²SCAN", "starting_structure": "a calculated one from the Open Quantum Materials Database"}, "ground_state": {"method": "r²SCAN", "program": "dft", "energy_above_hull_meV_per_atom": 37, "magnetic_order": "none"}, "notes_on_the_results": {"notes": ["The conductivity would be 6% higher without four-phonon scattering, and unchanged in the relaxation-time approximation.", "Our own correction for the longest sound waves, which phono3py's mesh samples poorly, gives 13% of the conductivity.", "The grains' walls are taken to scatter every phonon. The conductivity in grains includes 0.83 W/(m K) of tunnelling, which was calculated again with the walls' scattering added to the modes' widths.", "Tunnelling isn't calculated again for the mean values without four-phonon scattering and with one isotope of each element, but is held at 0.83 W/(m K).", "By the fitted force constants, the lowest optical mode at Γ is 102 cm⁻¹, moving the atoms mostly along a, with 59% of its kinetic energy on La and 25% on Y; and the lowest mode of the waves that double the cell, at q = (1/2, 0, 0), is 75 cm⁻¹, moving the atoms mostly along b, with 63% of its kinetic energy on La, 22% on Ga and 14% on O. A mode can be low because its atoms are heavy, so these shares needn't show which atom is held most loosely.", "At 600 K its phonons are strongly damped. Heat then also shifts their frequencies, which is left out, and can change the value by a third or more.", "A separate calculation of its harmonic spectrum, by frozen waves, found no imaginary mode at its own wavevectors."]}, "run_times": {"this_property": ["Drawing of randomly displaced supercells: 2 s on 4 vCPUs (Intel Xeon).", "r²SCAN single point, 68 runs: from 6 s (80 atoms, 4 k-points) to 28 s (100 atoms, 2×2×2 k-mesh) on 16 vCPUs, summing to 15 min.", "r²SCAN single point, 6 runs (60 atoms, 6 k-points): 18 to 21 s each on 4 vCPUs (AMD EPYC), summing to 2.0 min.", "r²SCAN DFPT permittivity and Born charges with their ground state (20 atoms, 36 k-points, further k-points of its own for the field's response): 22 s on 16 vCPUs (AMD EPYC).", "phono3py and FourPhonon, phonon Boltzmann transport with three-phonon scattering and randomly sampled four-phonon processes, after a fit of force constants to given forces (20 atoms, 315 three-phonon q-points): 5.1 min on 16 vCPUs (AMD EPYC).", "Together these used 5.5 vCPU-hours."]}}